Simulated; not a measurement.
{"formula": "TmTi2Ga4", "space_group": "I4/mmm", "property": "orbital make-up of the electronic states", "method": {"name": "r²SCAN, with Löwdin's projections of the states", "program": "our DFT code", "known_error": "In our tests on 61 crystals, our DFT code and VASP agreed within 0.05 eV on a centre and 1 point on a share nine times in ten, but another choice of orbitals often changes a share by 10 to 60% of itself, and typically moves a centre by 0.1 eV, or by 0.3 for an early metal's d and 0.7 for a metal's p."}, "notes": ["Our DFT code projects the states on free atoms' orbitals, made orthogonal by Löwdin's method, and our own script averages over energy, so counts and shares are approximate.", "A shell's centre is the mean energy of the middle 80% of its filled states, over all its element's atoms, and its marks are the means around their 10% and 90% points. Its count includes its share of the bonds, so a formally empty shell has one too.", "Energies are from the Fermi level, and states are counted down to −17 eV. A shell may have gaps between its marks, so its centre is a mean and needn't be a level. Weight in a distant band can pull a mark far out, and the centre too.", "Densities of states are of both spins, and are converged to about 5%, except beside narrow peaks and in dips. Those at the Fermi level are averaged over about 0.1 eV, so beside a steep edge they take in its tail.", "The rest of the states lies in shells that aren't named, such as most elements' outer s, or in no orbital, as between the atoms. Most metals' empty p shells aren't projected on, so their neighbours' counts and shares take in part of that weight.", "The d shell of Tm is wide enough to take in part of the neighbours' states, so its weight in the filled states and at the Fermi level can be too high.", "The remaining notes are on the crystal's structure and ground state.", "Tm is calculated as trivalent, with its 4f electrons held in the core, so their moment and levels are left out. Its PAW file is pslibrary's, regenerated with an added f projector that was set by agreement with VASP.", "r²SCAN can give a metal moments that are too large, or that the real one lacks, and can choose the wrong order."], "structure": {"cell": {"a": 6.636, "c": 5.524}, "sites": [["Tm", "2a", 0, 0, 0], ["Ti", "4d", 0, 0.5, 0.25], ["Ga", "8h", 0.3047, 0.3047, 0]], "relaxed_in": "r²SCAN", "starting_structure": "a calculated one from the Materials Project"}, "values": {"filled_shells": {"Tm 5d": {"electrons_per_atom": 2.2, "centre_eV": -2.37, "lower_mark_eV": -7.1, "upper_mark_eV": -0.3}, "Ti 3d": {"electrons_per_atom": 2.9, "centre_eV": -1.53, "lower_mark_eV": -4.5, "upper_mark_eV": -0.3}, "Ga 4s": {"electrons_per_atom": 1.1, "centre_eV": -6.82, "lower_mark_eV": -9.5, "upper_mark_eV": -3.0}, "Ga 4p": {"electrons_per_atom": 2.3, "centre_eV": -3.11, "lower_mark_eV": -7.5, "upper_mark_eV": -0.9}}, "states_at_the_fermi_level_per_eV_per_atom": 0.5, "mean_states_per_eV_per_atom_in_ranges_from_the_fermi_level": {"−1.5 to 0 eV": 0.61, "−0.3 to 0 eV": 0.58, "0 to 0.3 eV": 0.45, "0 to 1.5 eV": 0.52}, "shares_at_the_fermi_level_percent": {"Ti 3d": 61, "Ga 4p": 21, "Tm 5d": 12, "Ga 4s": 2, "the rest": 4}, "states_at_the_fermi_level_per_eV_per_atom_of_its_element": {"Tm 5d": 0.43, "Ti 3d": 1.06, "Ga 4s": 0.017, "Ga 4p": 0.19}}, "ground_state": {"method": "r²SCAN", "program": "our DFT code", "energy_above_hull_meV_per_atom": 1, "magnetic_order_without_4f_moments": "antiferromagnetic"}, "notes_on_the_results": {"notes": ["Within 1.5 eV of the Fermi level the density of states, per eV and atom and averaged over about 0.1 eV, is highest (0.76) at −0.35 eV. Within 1.5 eV of the Fermi level it is lowest (0.43) at +0.25 eV."]}, "run_times": {"this_property": ["Our DFT code, r²SCAN single point with density of states (14 atoms, 252 k-points, 1,200-point k-mesh for the density of states, spin-polarised): 68 s on 16 vCPUs (AMD EPYC)."]}}